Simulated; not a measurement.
{"formula": "YAgO", "space_group": "Cmce", "property": "optical response and colour of a metal", "method": {"name": "r²SCAN", "program": "dft", "known_error": "In our tests on 21 metals, its reflectance near 633 nm missed the measured one by 4 percentage points in the median, but by 19 to 28 in copper, TiN and AuAl₂, and in an earlier test by 38 in VN."}, "notes": ["The spectrum is that of independent particles, without local fields or spin–orbit coupling. The free electrons' damping isn't calculated, but taken as 0.1 eV. The transitions between bands are smeared by 0.1 eV, and their lifetimes, which would smooth peaks and dips, are left out.", "r²SCAN puts the filled d bands of Ag too high, so any transitions from them begin too low, in a true metal by some tenths of an eV.", "The lowest plasmon is taken as the first energy at which ε₁ rises through zero with an ε₂ under 2, or under 5 if that zero is sharp. The strongest peak of energy loss can lie far higher. Over 8 eV ε₁ often grazes zero, so the plasmon can be many eV wide, and another zero could have counted. Its energy hasn't been tested against measurement."], "structure": {"cell": {"a": 14.283, "b": 5.559, "c": 5.555}, "sites": [["Ag", "8f", 0, 0.1759, 0.1758], ["Y", "8d", 0.3245, 0, 0], ["O", "8e", 0.25, 0.2493, 0.25]], "relaxed_in": "r²SCAN", "starting_structure": "a calculated one from the Alexandria database"}, "values": {"unscreened_plasma_energy_of_free_electrons_eV": 4.31, "least_unscreened_plasma_energy_over_polarisations_eV": 1.77, "polarisation_of_plasmon_and_onset": "along b", "lowest_plasmon_eV": 12.89, "interband_onset_eV": null, "reflectance_percent": {"450 nm": 34, "550 nm": 44, "633 nm": 48, "650 nm": 49}, "permittivity_at_633_nm": {"ε1": -0.39, "ε2": 3.6}, "interband_ε2": {"0.5 eV": 13, "0.75 eV": 3.0, "1 eV": 1.7, "1.25 eV": 1.5, "1.5 eV": 2.1, "2 eV": 3.3, "3 eV": 3.3, "5 eV": 4.4}, "plasmonic_quality_−ε1/ε2_at_633_nm": 0.11, "colour_CIELAB": {"L*": 72, "a*": -1, "b*": 12, "C*": 12}, "sunlight_absorbed_by_an_opaque_piece_percent": 47, "daylight_through_a_10_nm_film_percent": 58, "width_of_hyperbolic_range_eV": 1.37, "absorption_of_a_small_sphere_in_water_um2_per_um3": {"400 to 700 nm": 42, "700 to 1350 nm": 7.6}, "mean_interband_ε2_from_800_to_2500_nm": 3.0}, "ground_state": {"method": "r²SCAN", "program": "dft", "energy_above_hull_meV_per_atom": 60, "magnetic_order": "none"}, "notes_on_the_results": {"notes": ["A reflectance is a flat surface's at normal incidence, and the colour is that of its mirror reflection in daylight. They and ε are means over polarisations. The film is free-standing, and the sunlight is AM1.5G. The sphere is far smaller than the wavelength, and a value for a range is a mean over photon energy.", "The crystal is so anisotropic that the film is calculated from the whole tensor of ε, and not from its mean. The film's value is the daylight that passes through flat grains which are much wider than the wavelength, averaged over all their orientations, for unpolarised light that falls face on. A single crystal 10 nm thick would pass 51 to 66%, depending on its orientation. A film whose grains are far smaller than its thickness would pass 58%, by Bruggeman's effective medium. We haven't tested either model of the grains against a measured film, and grains of a size between them can give a value outside both.", "The free electrons' plasma energy is 4.31 eV (1.8 along a, 5.1 along b and 5.1 along c). The plasmon is given for light polarised along b, where the crystal conducts best. That polarisation's ε₁ first rises through zero at 3.08 eV, but with an ε₂ of 2.0 that is too damped to count as a plasmon. With such a loss a zero counts only if its width is under a fifth of its energy, and this one's width is 1.79 eV. The lowest zero that is sharp, or has little loss, is the plasmon at 12.89 eV. By axis, the lowest plasmons are: 7.27 eV (a zero at 0.62 eV is too damped) along a, none under 8 eV (a zero at 3.08 eV is too damped) along b and 3.16 eV along c.", "Up to 8 eV, the mean ε₂ of the transitions between bands has local peaks of 4.2 at 4.4 eV and 4.5 at 6.8 eV. For light polarised along b, the ε₂ of the transitions between bands is already over 1 at 0.3 eV, the lowest energy that is looked at, so no onset is given. A clear window, in which it stays under 1 just above the plasmon, is looked for only where the plasmon lies under 5 eV.", "At 633 nm, by axis, ε is 8.1 + 2.4i along a, −4.7 + 4.0i along b and −4.5 + 4.3i along c. Depending on the polarisation, it reflects 24% along a, 62% along b and 59% along c, a contrast of 37 points by the unrounded values.", "Between 0.5 and 5 eV, a small sphere of it in water absorbs with its most prominent peak at 2.56 eV, where its cross-section for each volume is 56 μm² per μm³ and ε is −2.1 + 2.7i for the polarisation that absorbs most. The sphere's plasmon needs ε₁ near −3.5 and a small ε₂.", "From 0.75 eV to 2.12 eV the crystal is hyperbolic: ε₁ is negative for one polarisation and positive for another, and in both larger in size than ε₂. The loss matters least at 1.24 eV, where ε is 6.4 + 1.6i along a, −17 + 3.0i along b and −18 + 3.0i along c. Its lower end is set by the positive ε₁, and just beyond it ε is 2.3 + 2.3i along a. Its upper end is set by the negative ε₁, and just beyond it ε is −3.6 + 3.7i along b."]}, "run_times": {"this_property": ["r²SCAN single point with independent-particle optics (12 atoms, 256 k-points, 158 bands, k·p interpolation between the k-points): 2.1 min on 4 vCPUs (AMD EPYC)."]}}